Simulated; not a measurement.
{"material": "amorphous Tm₀.₇B₀.₃O₁.₅ on 4H-SiC", "family": "amorphous insulators on GaN and silicon carbide", "design": {"channel": "4H-SiC", "host": "Tm", "guest": "B", "share": 0.3, "nitrogen": 0}, "what": "one periodic stack of amorphous Tm₀.₇B₀.₃O₁.₅ and 4H-SiC(0001), with two interfaces", "formula": "Tm28B12C120H24O72Si120", "method": "Quenched from the melt with the learned potential PET-MAD, and partly relaxed in r²SCAN (our DFT code) with the channel's inner planes held. The barriers use this stack's line-up, HSE06 edges for the channel, and dielectric-dependent PBE0 edges for the vibrating glass. The channel is two mirrored halves, whose backs are capped with hydrogen and face each other across a gap.", "check_against_measurements": {"summary": "Barriers for holes were compared with 18 photoemission values from three groups, mostly of simple oxides on GaN. A change of insulator within one group's values was 0.63 eV off, against 1.03 eV for predicting no change, but among the metal oxides alone it was hardly better than predicting no change. Barriers for electrons failed the same check (1.6 eV off, no better than no change), and oxynitrides, the interface's own dipole and the other properties are unchecked.", "properties": {"barrier for holes": {"bar": "missed, with an error in a change of 0.63 eV, where 0.5 was allowed and predicting no change gives 1.03", "least_change_taken_as_resolved": "0.65 eV"}}, "failed": {"barrier for electrons": "an error in a change of 1.63 eV, against a bar of 0.50 and 1.60 for predicting no change"}}, "known_limit": "Against 12 measured cases on GaN and SiC, ten of this method's conduction edges were within about 0.8 eV, as often high as low. MgO's was about 3 eV too low, and that of an oxide of Al and Ti 1.5 eV too high. So a change in the barrier for electrons between insulators was no better than predicting none. Where our DFT code holds a lanthanide's 4f shell in the core, it uses pslibrary's PAW files with an added f projector. That projector was set by agreement with VASP, so a repeat in VASP isn't wholly independent.", "caveats": ["The learned potential treated Tm as Lu. DFT has Tm with its 4f shell in the core, so the edges leave out any 4f levels.", "By our own rule, a cell is partly crystallised if its cations' strongest Bragg peak is over half a perfect crystal's. Glassy ones have 0.15 to 0.4 of it, and some lie between.", "The hybrid's gaps of these glasses can miss those of real films by about 2 eV either way. Silica's is 9.9 eV against a measured 8.9 (Afanas'ev and Stesmans, 2000), and MgO's barriers on GaN are 2.3 eV for holes and 0.1 for electrons, against a measured 1.2 and 2.8 (Supardan and colleagues, 2019)."], "quench_ps": 13.8, "partly_crystallised": false, "strongest_bragg_peak_of_the_cations": 0.229, "barriers_ev": {"electrons": 1.462, "holes": 1.912}, "r2scan_gap_at_one_k_point_ev": 2.194, "largest_force_left_ev_angstrom": 0.045, "structure_from_learned_potential": {"lattice_angstrom": [[9.228, 5.328, 0.0], [-9.228, 5.328, 0.0], [0.0, 0.0, 44.237]], "sites_fractional": [["Si", 0.9967, 0.5012, 0.6187], ["Si", 0.1635, 0.8424, 0.62], ["Si", 0.9988, 0.0063, 0.6189], ["Si", 0.1606, 0.334, 0.621], ["Si", 0.3318, 0.6767, 0.6196], ["Si", 0.3327, 0.1719, 0.6206], ["Si", 0.496, 0.5032, 0.6199], ["Si", 0.6646, 0.8359, 0.6191], ["Si", 0.5059, 0.0104, 0.6203], ["Si", 0.6645, 0.3352, 0.6171], ["Si", 0.8323, 0.668, 0.6198], ["Si", 0.8292, 0.171, 0.6172], ["C", 0.1627, 0.6715, 0.6057], ["C", 0.3357, 0.0052, 0.6067], ["C", 0.1662, 0.1713, 0.6054], ["C", 0.3286, 0.504, 0.6069], ["C", 0.5005, 0.8402, 0.6056], ["C", 0.4982, 0.3377, 0.6055], ["C", 0.6649, 0.6686, 0.6058], ["C", 0.831, 0.0034, 0.6053], ["C", 0.6649, 0.1703, 0.6032], ["C", 0.8318, 0.5027, 0.605], ["C", 0.9962, 0.8374, 0.6052], ["C", 0.9983, 0.3359, 0.6049], ["Si", 0.166, 0.6676, 0.5628], ["Si", 0.334, 0.0009, 0.5632], ["Si", 0.1667, 0.1676, 0.5628], ["Si", 0.3321, 0.5004, 0.5632], ["Si", 0.5001, 0.8349, 0.5627], ["Si", 0.4993, 0.334, 0.5626], ["Si", 0.6664, 0.6668, 0.5628], ["Si", 0.8329, 0.0003, 0.5624], ["Si", 0.6658, 0.1666, 0.5615], ["Si", 0.8333, 0.5007, 0.5623], ["Si", 0.9993, 0.8339, 0.5626], ["Si", 0.0002, 0.3338, 0.5623], ["C", 0.1667, 0.5, 0.5485], ["C", 0.3333, 0.8333, 0.5485], ["C", 0.1667, 1.0, 0.5485], ["C", 0.3333, 0.3333, 0.5485], ["C", 0.5, 0.6667, 0.5485], ["C", 0.5, 0.1667, 0.5485], ["C", 0.6667, 0.5, 0.5485], ["C", 0.8333, 0.8333, 0.5485], ["C", 0.6667, 1.0, 0.5485], ["C", 0.8333, 0.3333, 0.5485], ["C", 0.0, 0.6667, 0.5485], ["C", 0.0, 0.1667, 0.5485], ["Si", 0.1667, 0.5, 0.5056], ["Si", 0.3333, 0.8333, 0.5056], ["Si", 0.1667, 1.0, 0.5056], ["Si", 0.3333, 0.3333, 0.5056], ["Si", 0.5, 0.6667, 0.5056], ["Si", 0.5, 0.1667, 0.5056], ["Si", 0.6667, 0.5, 0.5056], ["Si", 0.8333, 0.8333, 0.5056], ["Si", 0.6667, 1.0, 0.5056], ["Si", 0.8333, 0.3333, 0.5056], ["Si", 0.0, 0.6667, 0.5056], ["Si", 0.0, 0.1667, 0.5056], ["C", 0.1667, 0.6667, 0.4914], ["C", 0.3333, 0.0, 0.4914], ["C", 0.1667, 0.1667, 0.4914], ["C", 0.3333, 0.5, 0.4914], ["C", 0.5, 0.8333, 0.4914], ["C", 0.5, 0.3333, 0.4914], ["C", 0.6667, 0.6667, 0.4914], ["C", 0.8333, 0.0, 0.4914], ["C", 0.6667, 0.1667, 0.4914], ["C", 0.8333, 0.5, 0.4914], ["C", 0.0, 0.8333, 0.4914], ["C", 0.0, 0.3333, 0.4914], ["Si", 0.1667, 0.6667, 0.4487], ["Si", 0.3333, 0.0, 0.4487], ["Si", 0.1667, 0.1667, 0.4487], ["Si", 0.3333, 0.5, 0.4487], ["Si", 0.5, 0.8333, 0.4487], ["Si", 0.5, 0.3333, 0.4487], ["Si", 0.6667, 0.6667, 0.4487], ["Si", 0.8333, 0.0, 0.4487], ["Si", 0.6667, 0.1667, 0.4487], ["Si", 0.8333, 0.5, 0.4487], ["Si", 0.0, 0.8333, 0.4487], ["Si", 0.0, 0.3333, 0.4487], ["C", 1.0, 0.5, 0.4346], ["C", 0.1667, 0.8333, 0.4346], ["C", 0.0, 0.0, 0.4346], ["C", 0.1667, 0.3333, 0.4346], ["C", 0.3333, 0.6667, 0.4346], ["C", 0.3333, 0.1667, 0.4346], ["C", 0.5, 0.5, 0.4346], ["C", 0.6667, 0.8333, 0.4346], ["C", 0.5, 1.0, 0.4346], ["C", 0.6667, 0.3333, 0.4346], ["C", 0.8333, 0.6667, 0.4346], ["C", 0.8333, 0.1667, 0.4346], ["Si", 1.0, 0.5, 0.3918], ["Si", 0.1667, 0.8333, 0.3918], ["Si", 0.0, 0.0, 0.3918], ["Si", 0.1667, 0.3333, 0.3918], ["Si", 0.3333, 0.6667, 0.3918], ["Si", 0.3333, 0.1667, 0.3918], ["Si", 0.5, 0.5, 0.3918], ["Si", 0.6667, 0.8333, 0.3918], ["Si", 0.5, 1.0, 0.3918], ["Si", 0.6667, 0.3333, 0.3918], ["Si", 0.8333, 0.6667, 0.3918], ["Si", 0.8333, 0.1667, 0.3918], ["C", 0.1667, 0.6667, 0.3776], ["C", 0.3333, 0.0, 0.3776], ["C", 0.1667, 0.1667, 0.3776], ["C", 0.3333, 0.5, 0.3776], ["C", 0.5, 0.8333, 0.3776], ["C", 0.5, 0.3333, 0.3776], ["C", 0.6667, 0.6667, 0.3776], ["C", 0.8333, 0.0, 0.3776], ["C", 0.6667, 0.1667, 0.3776], ["C", 0.8333, 0.5, 0.3776], ["C", 0.0, 0.8333, 0.3776], ["C", 0.0, 0.3333, 0.3776], ["H", 0.1667, 0.6667, 0.3534], ["H", 0.3333, 0.0, 0.3534], ["H", 0.1667, 0.1667, 0.3534], ["H", 0.3333, 0.5, 0.3534], ["H", 0.5, 0.8333, 0.3534], ["H", 0.5, 0.3333, 0.3534], ["H", 0.6667, 0.6667, 0.3534], ["H", 0.8333, 0.0, 0.3534], ["H", 0.6667, 0.1667, 0.3534], ["H", 0.8333, 0.5, 0.3534], ["H", 0.0, 0.8333, 0.3534], ["H", 0.0, 0.3333, 0.3534], ["Si", 0.9961, 0.4982, 0.0008], ["Si", 0.1613, 0.8306, 0.9983], ["Si", 0.9999, 0.9998, 0.9979], ["Si", 0.1697, 0.3361, 0.9989], ["Si", 0.329, 0.6646, 0.9977], ["Si", 0.3415, 0.1773, 0.9977], ["Si", 0.5016, 0.4987, 0.0019], ["Si", 0.6652, 0.831, 0.9982], ["Si", 0.4978, 0.0004, 0.0077], ["Si", 0.6647, 0.3379, 0.002], ["Si", 0.8315, 0.6672, 0.0004], ["Si", 0.836, 0.1669, 0.9999], ["C", 0.1661, 0.6665, 0.0135], ["C", 0.331, 0.0025, 0.0123], ["C", 0.1696, 0.1678, 0.0122], ["C", 0.3353, 0.5035, 0.0138], ["C", 0.4978, 0.832, 0.0127], ["C", 0.5, 0.3342, 0.0164], ["C", 0.6654, 0.6681, 0.0146], ["C", 0.831, 0.9983, 0.0133], ["C", 0.6672, 0.1684, 0.0137], ["C", 0.8321, 0.5006, 0.0152], ["C", 0.9995, 0.834, 0.014], ["C", 0.0006, 0.3328, 0.0144], ["Si", 0.1664, 0.6662, 0.0564], ["Si", 0.3319, 0.0007, 0.0569], ["Si", 0.1673, 0.167, 0.0558], ["Si", 0.3331, 0.5006, 0.0566], ["Si", 0.4996, 0.8321, 0.0571], ["Si", 0.4995, 0.3337, 0.0579], ["Si", 0.6669, 0.6674, 0.057], ["Si", 0.8335, 0.9994, 0.0563], ["Si", 0.6674, 0.1674, 0.0576], ["Si", 0.8333, 0.5007, 0.0574], ["Si", 0.9998, 0.8334, 0.0565], ["Si", 0.0006, 0.333, 0.0568], ["C", 0.1667, 0.5, 0.071], ["C", 0.3333, 0.8333, 0.071], ["C", 0.1667, 1.0, 0.071], ["C", 0.3333, 0.3333, 0.071], ["C", 0.5, 0.6667, 0.071], ["C", 0.5, 0.1667, 0.071], ["C", 0.6667, 0.5, 0.071], ["C", 0.8333, 0.8333, 0.071], ["C", 0.6667, 1.0, 0.071], ["C", 0.8333, 0.3333, 0.071], ["C", 0.0, 0.6667, 0.071], ["C", 0.0, 0.1667, 0.071], ["Si", 0.1667, 0.5, 0.1138], ["Si", 0.3333, 0.8333, 0.1138], ["Si", 0.1667, 1.0, 0.1138], ["Si", 0.3333, 0.3333, 0.1138], ["Si", 0.5, 0.6667, 0.1138], ["Si", 0.5, 0.1667, 0.1138], ["Si", 0.6667, 0.5, 0.1138], ["Si", 0.8333, 0.8333, 0.1138], ["Si", 0.6667, 1.0, 0.1138], ["Si", 0.8333, 0.3333, 0.1138], ["Si", 0.0, 0.6667, 0.1138], ["Si", 0.0, 0.1667, 0.1138], ["C", 0.1667, 0.6667, 0.1281], ["C", 0.3333, 0.0, 0.1281], ["C", 0.1667, 0.1667, 0.1281], ["C", 0.3333, 0.5, 0.1281], ["C", 0.5, 0.8333, 0.1281], ["C", 0.5, 0.3333, 0.1281], ["C", 0.6667, 0.6667, 0.1281], ["C", 0.8333, 0.0, 0.1281], ["C", 0.6667, 0.1667, 0.1281], ["C", 0.8333, 0.5, 0.1281], ["C", 0.0, 0.8333, 0.1281], ["C", 0.0, 0.3333, 0.1281], ["Si", 0.1667, 0.6667, 0.1708], ["Si", 0.3333, 0.0, 0.1708], ["Si", 0.1667, 0.1667, 0.1708], ["Si", 0.3333, 0.5, 0.1708], ["Si", 0.5, 0.8333, 0.1708], ["Si", 0.5, 0.3333, 0.1708], ["Si", 0.6667, 0.6667, 0.1708], ["Si", 0.8333, 0.0, 0.1708], ["Si", 0.6667, 0.1667, 0.1708], ["Si", 0.8333, 0.5, 0.1708], ["Si", 0.0, 0.8333, 0.1708], ["Si", 0.0, 0.3333, 0.1708], ["C", 1.0, 0.5, 0.1849], ["C", 0.1667, 0.8333, 0.1849], ["C", 0.0, 0.0, 0.1849], ["C", 0.1667, 0.3333, 0.1849], ["C", 0.3333, 0.6667, 0.1849], ["C", 0.3333, 0.1667, 0.1849], ["C", 0.5, 0.5, 0.1849], ["C", 0.6667, 0.8333, 0.1849], ["C", 0.5, 1.0, 0.1849], ["C", 0.6667, 0.3333, 0.1849], ["C", 0.8333, 0.6667, 0.1849], ["C", 0.8333, 0.1667, 0.1849], ["Si", 1.0, 0.5, 0.2277], ["Si", 0.1667, 0.8333, 0.2277], ["Si", 0.0, 0.0, 0.2277], ["Si", 0.1667, 0.3333, 0.2277], ["Si", 0.3333, 0.6667, 0.2277], ["Si", 0.3333, 0.1667, 0.2277], ["Si", 0.5, 0.5, 0.2277], ["Si", 0.6667, 0.8333, 0.2277], ["Si", 0.5, 1.0, 0.2277], ["Si", 0.6667, 0.3333, 0.2277], ["Si", 0.8333, 0.6667, 0.2277], ["Si", 0.8333, 0.1667, 0.2277], ["C", 0.1667, 0.6667, 0.2419], ["C", 0.3333, 0.0, 0.2419], ["C", 0.1667, 0.1667, 0.2419], ["C", 0.3333, 0.5, 0.2419], ["C", 0.5, 0.8333, 0.2419], ["C", 0.5, 0.3333, 0.2419], ["C", 0.6667, 0.6667, 0.2419], ["C", 0.8333, 0.0, 0.2419], ["C", 0.6667, 0.1667, 0.2419], ["C", 0.8333, 0.5, 0.2419], ["C", 0.0, 0.8333, 0.2419], ["C", 0.0, 0.3333, 0.2419], ["H", 0.1667, 0.6667, 0.2661], ["H", 0.3333, 0.0, 0.2661], ["H", 0.1667, 0.1667, 0.2661], ["H", 0.3333, 0.5, 0.2661], ["H", 0.5, 0.8333, 0.2661], ["H", 0.5, 0.3333, 0.2661], ["H", 0.6667, 0.6667, 0.2661], ["H", 0.8333, 0.0, 0.2661], ["H", 0.6667, 0.1667, 0.2661], ["H", 0.8333, 0.5, 0.2661], ["H", 0.0, 0.8333, 0.2661], ["H", 0.0, 0.3333, 0.2661], ["O", 0.788, 0.1794, 0.8464], ["O", 0.0796, 0.3988, 0.8335], ["O", 0.8093, 0.1821, 0.6544], ["Tm", 0.4592, 0.5939, 0.9301], ["O", 0.1264, 0.3111, 0.7194], ["O", 0.7555, 0.4487, 0.8566], ["O", 0.3861, 0.2129, 0.9616], ["Tm", 0.2729, 0.5651, 0.7367], ["O", 0.0677, 0.6596, 0.8514], ["O", 0.0584, 0.5405, 0.9091], ["O", 0.81, 0.6628, 0.7872], ["O", 0.7471, 0.8485, 0.8419], ["Tm", 0.1746, 0.1652, 0.6858], ["O", 0.3681, 0.5582, 0.8133], ["O", 0.162, 0.8279, 0.9622], ["O", 0.1306, 0.3574, 0.7718], ["O", 0.9927, 0.4952, 0.6561], ["O", 0.1358, 0.3178, 0.6583], ["O", 0.4889, 0.4984, 0.6566], ["Tm", 0.6835, 0.4374, 0.8087], ["O", 0.9871, 0.9909, 0.9618], ["Tm", 0.2079, 0.2949, 0.8147], ["Tm", 0.896, 0.0755, 0.8622], ["O", 0.6631, 0.8337, 0.6563], ["O", 0.9305, 0.48, 0.7986], ["Tm", 0.4807, 0.335, 0.8743], ["B", 0.0159, 0.8626, 0.727], ["O", 0.8132, 0.301, 0.91], ["O", 0.496, 0.1272, 0.8799], ["B", 0.3613, 0.1295, 0.8058], ["B", 0.0484, 0.2888, 0.7468], ["O", 0.6798, 0.2287, 0.794], ["Tm", 0.5597, 0.0915, 0.8331], ["O", 0.4255, 0.8391, 0.8444], ["B", 0.6794, 0.1915, 0.6667], ["O", 0.8193, 0.6599, 0.964], ["Tm", 0.5122, 0.8436, 0.6902], ["O", 0.457, 0.9856, 0.9255], ["B", 0.2087, 0.3199, 0.8836], ["O", 0.9827, 0.1149, 0.8152], ["O", 0.6887, 0.8457, 0.7176], ["Tm", 0.1747, 0.6128, 0.8138], ["Tm", 0.8967, 0.888, 0.8041], ["O", 0.2986, 0.8847, 0.8848], ["Tm", 0.3312, 0.9137, 0.7551], ["O", 0.4621, 0.639, 0.7631], ["Tm", 0.8348, 0.8366, 0.6838], ["O", 0.9839, 0.8304, 0.8439], ["O", 0.3288, 0.1783, 0.657], ["Tm", 0.7779, 0.4868, 0.6947], ["O", 0.0074, 0.5236, 0.7136], ["O", 0.8336, 0.1733, 0.9631], ["O", 0.4334, 0.1114, 0.7341], ["B", 0.0557, 0.7607, 0.8337], ["O", 0.4229, 0.5971, 0.6988], ["O", 0.3258, 0.4276, 0.8983], ["O", 0.9807, 0.4913, 0.9643], ["Tm", 0.6665, 0.6341, 0.7499], ["Tm", 0.8996, 0.2666, 0.8006], ["B", 0.5165, 0.3437, 0.9513], ["O", 0.153, 0.852, 0.6564], ["O", 0.1121, 0.8552, 0.7449], ["Tm", 0.8262, 0.503, 0.9322], ["O", 0.7492, 0.8822, 0.7687], ["O", 0.8894, 0.7282, 0.7207], ["O", 0.894, 0.699, 0.9079], ["O", 0.3178, 0.7722, 0.7149], ["Tm", 0.8305, 0.8363, 0.9325], ["O", 0.1777, 0.352, 0.9628], ["Tm", 0.7917, 0.6674, 0.8671], ["O", 0.5488, 0.0451, 0.6585], ["Tm", 0.1551, 0.6922, 0.6812], ["O", 0.6205, 0.5574, 0.7017], ["O", 0.0264, 0.9816, 0.7135], ["O", 0.8322, 0.6613, 0.6572], ["Tm", 0.5267, 0.6936, 0.8554], ["B", 0.4479, 0.5578, 0.7886], ["Tm", 0.9658, 0.3254, 0.6897], ["O", 0.0653, 0.2735, 0.8898], ["O", 0.248, 0.137, 0.7956], ["B", 0.4199, 0.0108, 0.898], ["O", 0.1042, 0.7806, 0.8049], ["B", 0.5075, 0.5508, 0.6856], ["O", 0.3895, 0.019, 0.7993], ["Tm", 0.2205, 0.7388, 0.9277], ["O", 0.9947, 0.0142, 0.6562], ["O", 0.2432, 0.2515, 0.8611], ["Tm", 0.6917, 0.09, 0.9258], ["Tm", 0.6459, 0.2054, 0.7447], ["O", 0.593, 0.9674, 0.7448], ["O", 0.6302, 0.6907, 0.8985], ["O", 0.7346, 0.45, 0.743], ["Tm", 0.0205, 0.3464, 0.9338], ["O", 0.6686, 0.3152, 0.6542], ["O", 0.3326, 0.6669, 0.96], ["Tm", 0.9719, 0.6215, 0.762], ["O", 0.5544, 0.3808, 0.9207], ["O", 0.4667, 0.236, 0.8261], ["B", 0.3617, 0.8065, 0.8723], ["O", 0.6484, 0.8132, 0.9612], ["O", 0.903, 0.2317, 0.7463], ["B", 0.6803, 0.9069, 0.7455], ["O", 0.7254, 0.2402, 0.6972], ["O", 0.1997, 0.6617, 0.7674], ["O", 0.5058, 0.4768, 0.9648], ["O", 0.5132, 0.4761, 0.7856], ["O", 0.3352, 0.708, 0.6559], ["O", 0.3735, 0.7104, 0.8907], ["Tm", 0.9399, 0.424, 0.8679], ["O", 0.8007, 0.998, 0.9052], ["O", 0.6489, 0.3441, 0.965], ["O", 0.5726, 0.5263, 0.847]]}, "structure_after_r2scan": {"lattice_angstrom": [[9.228, 5.328, 0.0], [-9.228, 5.328, 0.0], [0.0, 0.0, 44.237]], "sites_fractional": [["Si", 0.9982, 0.5, 0.6198], ["Si", 0.1637, 0.8386, 0.6207], ["Si", 0.999, 0.0028, 0.6188], ["Si", 0.1628, 0.331, 0.6209], ["Si", 0.3318, 0.674, 0.6203], ["Si", 0.335, 0.169, 0.6204], ["Si", 0.4986, 0.5002, 0.6194], ["Si", 0.6664, 0.8325, 0.6188], ["Si", 0.5067, 0.0064, 0.6203], ["Si", 0.6653, 0.3313, 0.6173], ["Si", 0.8315, 0.6633, 0.6196], ["Si", 0.8309, 0.168, 0.6166], ["C", 0.1635, 0.6691, 0.606], ["C", 0.336, 0.0017, 0.6068], ["C", 0.1672, 0.168, 0.6054], ["C", 0.3305, 0.5022, 0.6072], ["C", 0.5013, 0.8367, 0.6059], ["C", 0.4998, 0.3348, 0.6052], ["C", 0.6658, 0.6658, 0.6052], ["C", 0.8321, 0.001, 0.6049], ["C", 0.6656, 0.1672, 0.6031], ["C", 0.8326, 0.4992, 0.6052], ["C", 0.9966, 0.8341, 0.6055], ["C", 0.0001, 0.3347, 0.6052], ["Si", 0.1659, 0.667, 0.5631], ["Si", 0.3341, 0.0, 0.5633], ["Si", 0.1669, 0.167, 0.5628], ["Si", 0.3323, 0.5002, 0.5634], ["Si", 0.5, 0.8342, 0.5629], ["Si", 0.4997, 0.3334, 0.5626], ["Si", 0.6666, 0.6663, 0.5626], ["Si", 0.8331, 0.9999, 0.5623], ["Si", 0.6658, 0.1662, 0.5615], ["Si", 0.8334, 0.5001, 0.5625], ["Si", 0.9993, 0.8333, 0.5628], ["Si", 0.0006, 0.334, 0.5625], ["C", 0.1667, 0.5, 0.5485], ["C", 0.3333, 0.8333, 0.5485], ["C", 0.1667, 1.0, 0.5485], ["C", 0.3333, 0.3333, 0.5485], ["C", 0.5, 0.6667, 0.5485], ["C", 0.5, 0.1667, 0.5485], ["C", 0.6667, 0.5, 0.5485], ["C", 0.8333, 0.8333, 0.5485], ["C", 0.6667, 1.0, 0.5485], ["C", 0.8333, 0.3333, 0.5485], ["C", 0.0, 0.6667, 0.5485], ["C", 0.0, 0.1667, 0.5485], ["Si", 0.1667, 0.5, 0.5056], ["Si", 0.3333, 0.8333, 0.5056], ["Si", 0.1667, 1.0, 0.5056], ["Si", 0.3333, 0.3333, 0.5056], ["Si", 0.5, 0.6667, 0.5056], ["Si", 0.5, 0.1667, 0.5056], ["Si", 0.6667, 0.5, 0.5056], ["Si", 0.8333, 0.8333, 0.5056], ["Si", 0.6667, 1.0, 0.5056], ["Si", 0.8333, 0.3333, 0.5056], ["Si", 0.0, 0.6667, 0.5056], ["Si", 0.0, 0.1667, 0.5056], ["C", 0.1667, 0.6667, 0.4914], ["C", 0.3333, 0.0, 0.4914], ["C", 0.1667, 0.1667, 0.4914], ["C", 0.3333, 0.5, 0.4914], ["C", 0.5, 0.8333, 0.4914], ["C", 0.5, 0.3333, 0.4914], ["C", 0.6667, 0.6667, 0.4914], ["C", 0.8333, 0.0, 0.4914], ["C", 0.6667, 0.1667, 0.4914], ["C", 0.8333, 0.5, 0.4914], ["C", 0.0, 0.8333, 0.4914], ["C", 0.0, 0.3333, 0.4914], ["Si", 0.1667, 0.6667, 0.4487], ["Si", 0.3333, 0.0, 0.4487], ["Si", 0.1667, 0.1667, 0.4487], ["Si", 0.3333, 0.5, 0.4487], ["Si", 0.5, 0.8333, 0.4487], ["Si", 0.5, 0.3333, 0.4487], ["Si", 0.6667, 0.6667, 0.4487], ["Si", 0.8333, 0.0, 0.4487], ["Si", 0.6667, 0.1667, 0.4487], ["Si", 0.8333, 0.5, 0.4487], ["Si", 0.0, 0.8333, 0.4487], ["Si", 0.0, 0.3333, 0.4487], ["C", 1.0, 0.5, 0.4346], ["C", 0.1667, 0.8333, 0.4346], ["C", 0.0, 0.0, 0.4346], ["C", 0.1667, 0.3333, 0.4346], ["C", 0.3333, 0.6667, 0.4346], ["C", 0.3333, 0.1667, 0.4346], ["C", 0.5, 0.5, 0.4346], ["C", 0.6667, 0.8333, 0.4346], ["C", 0.5, 1.0, 0.4346], ["C", 0.6667, 0.3333, 0.4346], ["C", 0.8333, 0.6667, 0.4346], ["C", 0.8333, 0.1667, 0.4346], ["Si", 1.0, 0.5, 0.3918], ["Si", 0.1667, 0.8333, 0.3918], ["Si", 0.0, 0.0, 0.3918], ["Si", 0.1667, 0.3333, 0.3918], ["Si", 0.3333, 0.6667, 0.3918], ["Si", 0.3333, 0.1667, 0.3918], ["Si", 0.5, 0.5, 0.3918], ["Si", 0.6667, 0.8333, 0.3918], ["Si", 0.5, 1.0, 0.3918], ["Si", 0.6667, 0.3333, 0.3918], ["Si", 0.8333, 0.6667, 0.3918], ["Si", 0.8333, 0.1667, 0.3918], ["C", 0.1667, 0.6667, 0.3776], ["C", 0.3333, 0.0, 0.3776], ["C", 0.1667, 0.1667, 0.3776], ["C", 0.3333, 0.5, 0.3776], ["C", 0.5, 0.8333, 0.3776], ["C", 0.5, 0.3333, 0.3776], ["C", 0.6667, 0.6667, 0.3776], ["C", 0.8333, 0.0, 0.3776], ["C", 0.6667, 0.1667, 0.3776], ["C", 0.8333, 0.5, 0.3776], ["C", 0.0, 0.8333, 0.3776], ["C", 0.0, 0.3333, 0.3776], ["H", 0.1667, 0.6667, 0.3534], ["H", 0.3333, 0.0, 0.3534], ["H", 0.1667, 0.1667, 0.3534], ["H", 0.3333, 0.5, 0.3534], ["H", 0.5, 0.8333, 0.3534], ["H", 0.5, 0.3333, 0.3534], ["H", 0.6667, 0.6667, 0.3534], ["H", 0.8333, 0.0, 0.3534], ["H", 0.6667, 0.1667, 0.3534], ["H", 0.8333, 0.5, 0.3534], ["H", 0.0, 0.8333, 0.3534], ["H", 0.0, 0.3333, 0.3534], ["Si", 0.9976, 0.4964, 0.0005], ["Si", 0.1623, 0.8287, 0.9986], ["Si", 0.0001, 0.9974, 0.9979], ["Si", 0.1724, 0.334, 0.999], ["Si", 0.3301, 0.6623, 0.998], ["Si", 0.3418, 0.1735, 0.9981], ["Si", 0.5027, 0.4957, 0.0016], ["Si", 0.6659, 0.8277, 0.9981], ["Si", 0.4984, 0.9982, 0.007], ["Si", 0.6656, 0.3348, 0.0027], ["Si", 0.8323, 0.6642, 0.0005], ["Si", 0.8358, 0.1636, 0.9996], ["C", 0.1665, 0.6642, 0.0136], ["C", 0.3318, 1.0, 0.0128], ["C", 0.1699, 0.1651, 0.0124], ["C", 0.3369, 0.5014, 0.0139], ["C", 0.4989, 0.8304, 0.0127], ["C", 0.5005, 0.3318, 0.0166], ["C", 0.6662, 0.6653, 0.0146], ["C", 0.8315, 0.9962, 0.0133], ["C", 0.6677, 0.1657, 0.0139], ["C", 0.8336, 0.4985, 0.0153], ["C", 0.9999, 0.8319, 0.014], ["C", 0.0015, 0.3307, 0.0139], ["Si", 0.1662, 0.6656, 0.0563], ["Si", 0.3321, 0.0002, 0.057], ["Si", 0.1674, 0.1664, 0.0557], ["Si", 0.3335, 0.5002, 0.0565], ["Si", 0.4998, 0.8321, 0.0571], ["Si", 0.4995, 0.3334, 0.0579], ["Si", 0.667, 0.6669, 0.0568], ["Si", 0.8334, 0.9989, 0.0561], ["Si", 0.6673, 0.1667, 0.0577], ["Si", 0.8336, 0.5004, 0.0573], ["Si", 0.9997, 0.8329, 0.0563], ["Si", 0.0007, 0.3325, 0.0565], ["C", 0.1667, 0.5, 0.071], ["C", 0.3333, 0.8333, 0.071], ["C", 0.1667, 1.0, 0.071], ["C", 0.3333, 0.3333, 0.071], ["C", 0.5, 0.6667, 0.071], ["C", 0.5, 0.1667, 0.071], ["C", 0.6667, 0.5, 0.071], ["C", 0.8333, 0.8333, 0.071], ["C", 0.6667, 1.0, 0.071], ["C", 0.8333, 0.3333, 0.071], ["C", 0.0, 0.6667, 0.071], ["C", 0.0, 0.1667, 0.071], ["Si", 0.1667, 0.5, 0.1138], ["Si", 0.3333, 0.8333, 0.1138], ["Si", 0.1667, 1.0, 0.1138], ["Si", 0.3333, 0.3333, 0.1138], ["Si", 0.5, 0.6667, 0.1138], ["Si", 0.5, 0.1667, 0.1138], ["Si", 0.6667, 0.5, 0.1138], ["Si", 0.8333, 0.8333, 0.1138], ["Si", 0.6667, 1.0, 0.1138], ["Si", 0.8333, 0.3333, 0.1138], ["Si", 0.0, 0.6667, 0.1138], ["Si", 0.0, 0.1667, 0.1138], ["C", 0.1667, 0.6667, 0.1281], ["C", 0.3333, 0.0, 0.1281], ["C", 0.1667, 0.1667, 0.1281], ["C", 0.3333, 0.5, 0.1281], ["C", 0.5, 0.8333, 0.1281], ["C", 0.5, 0.3333, 0.1281], ["C", 0.6667, 0.6667, 0.1281], ["C", 0.8333, 0.0, 0.1281], ["C", 0.6667, 0.1667, 0.1281], ["C", 0.8333, 0.5, 0.1281], ["C", 0.0, 0.8333, 0.1281], ["C", 0.0, 0.3333, 0.1281], ["Si", 0.1667, 0.6667, 0.1708], ["Si", 0.3333, 0.0, 0.1708], ["Si", 0.1667, 0.1667, 0.1708], ["Si", 0.3333, 0.5, 0.1708], ["Si", 0.5, 0.8333, 0.1708], ["Si", 0.5, 0.3333, 0.1708], ["Si", 0.6667, 0.6667, 0.1708], ["Si", 0.8333, 0.0, 0.1708], ["Si", 0.6667, 0.1667, 0.1708], ["Si", 0.8333, 0.5, 0.1708], ["Si", 0.0, 0.8333, 0.1708], ["Si", 0.0, 0.3333, 0.1708], ["C", 1.0, 0.5, 0.1849], ["C", 0.1667, 0.8333, 0.1849], ["C", 0.0, 0.0, 0.1849], ["C", 0.1667, 0.3333, 0.1849], ["C", 0.3333, 0.6667, 0.1849], ["C", 0.3333, 0.1667, 0.1849], ["C", 0.5, 0.5, 0.1849], ["C", 0.6667, 0.8333, 0.1849], ["C", 0.5, 1.0, 0.1849], ["C", 0.6667, 0.3333, 0.1849], ["C", 0.8333, 0.6667, 0.1849], ["C", 0.8333, 0.1667, 0.1849], ["Si", 1.0, 0.5, 0.2277], ["Si", 0.1667, 0.8333, 0.2277], ["Si", 0.0, 0.0, 0.2277], ["Si", 0.1667, 0.3333, 0.2277], ["Si", 0.3333, 0.6667, 0.2277], ["Si", 0.3333, 0.1667, 0.2277], ["Si", 0.5, 0.5, 0.2277], ["Si", 0.6667, 0.8333, 0.2277], ["Si", 0.5, 1.0, 0.2277], ["Si", 0.6667, 0.3333, 0.2277], ["Si", 0.8333, 0.6667, 0.2277], ["Si", 0.8333, 0.1667, 0.2277], ["C", 0.1667, 0.6667, 0.2419], ["C", 0.3333, 0.0, 0.2419], ["C", 0.1667, 0.1667, 0.2419], ["C", 0.3333, 0.5, 0.2419], ["C", 0.5, 0.8333, 0.2419], ["C", 0.5, 0.3333, 0.2419], ["C", 0.6667, 0.6667, 0.2419], ["C", 0.8333, 0.0, 0.2419], ["C", 0.6667, 0.1667, 0.2419], ["C", 0.8333, 0.5, 0.2419], ["C", 0.0, 0.8333, 0.2419], ["C", 0.0, 0.3333, 0.2419], ["H", 0.1667, 0.6667, 0.2661], ["H", 0.3333, 0.0, 0.2661], ["H", 0.1667, 0.1667, 0.2661], ["H", 0.3333, 0.5, 0.2661], ["H", 0.5, 0.8333, 0.2661], ["H", 0.5, 0.3333, 0.2661], ["H", 0.6667, 0.6667, 0.2661], ["H", 0.8333, 0.0, 0.2661], ["H", 0.6667, 0.1667, 0.2661], ["H", 0.8333, 0.5, 0.2661], ["H", 0.0, 0.8333, 0.2661], ["H", 0.0, 0.3333, 0.2661], ["O", 0.8063, 0.1633, 0.8471], ["O", 0.095, 0.3758, 0.8335], ["O", 0.813, 0.176, 0.6538], ["Tm", 0.46, 0.5895, 0.9301], ["O", 0.1267, 0.2866, 0.7186], ["O", 0.7819, 0.443, 0.856], ["O", 0.3881, 0.2062, 0.962], ["Tm", 0.2769, 0.541, 0.7348], ["O", 0.0945, 0.6485, 0.8492], ["O", 0.0776, 0.5286, 0.9085], ["O", 0.8229, 0.6406, 0.7869], ["O", 0.7617, 0.8275, 0.8432], ["Tm", 0.1753, 0.1491, 0.685], ["O", 0.381, 0.5353, 0.8136], ["O", 0.1642, 0.826, 0.9625], ["O", 0.1403, 0.3312, 0.7712], ["O", 0.9948, 0.4959, 0.6576], ["O", 0.1406, 0.3112, 0.6581], ["O", 0.5016, 0.4926, 0.6559], ["Tm", 0.7002, 0.4194, 0.8095], ["O", 0.9869, 0.988, 0.9619], ["Tm", 0.2213, 0.272, 0.8141], ["Tm", 0.9179, 0.0637, 0.8631], ["O", 0.6699, 0.8281, 0.6558], ["O", 0.9488, 0.4599, 0.7981], ["Tm", 0.4856, 0.3174, 0.8749], ["B", 0.025, 0.8363, 0.7233], ["O", 0.824, 0.2988, 0.91], ["O", 0.5272, 0.1099, 0.8837], ["B", 0.3758, 0.1045, 0.8077], ["B", 0.0536, 0.2645, 0.7465], ["O", 0.6929, 0.2114, 0.7954], ["Tm", 0.5768, 0.0722, 0.835], ["O", 0.4446, 0.8239, 0.8459], ["B", 0.6839, 0.1826, 0.6664], ["O", 0.8201, 0.6533, 0.9641], ["Tm", 0.5181, 0.8326, 0.6893], ["O", 0.4531, 0.9641, 0.9285], ["B", 0.2203, 0.3076, 0.8834], ["O", 0.9947, 0.0924, 0.8148], ["O", 0.6938, 0.8318, 0.7173], ["Tm", 0.1898, 0.588, 0.8126], ["Tm", 0.9022, 0.8646, 0.8039], ["O", 0.3129, 0.8748, 0.8845], ["Tm", 0.3424, 0.8923, 0.7564], ["O", 0.4641, 0.6002, 0.762], ["Tm", 0.8386, 0.8267, 0.6833], ["O", 0.0009, 0.8105, 0.842], ["O", 0.3357, 0.175, 0.6567], ["Tm", 0.7786, 0.4708, 0.6934], ["O", 0.0314, 0.5064, 0.7154], ["O", 0.8305, 0.1677, 0.9628], ["O", 0.4479, 0.0911, 0.736], ["B", 0.0748, 0.7445, 0.831], ["O", 0.4308, 0.5862, 0.6974], ["O", 0.3433, 0.4204, 0.8956], ["O", 0.9847, 0.4887, 0.9638], ["Tm", 0.6737, 0.6078, 0.7502], ["Tm", 0.9121, 0.245, 0.8007], ["B", 0.5189, 0.336, 0.9517], ["O", 0.1521, 0.846, 0.6571], ["O", 0.1312, 0.8166, 0.7343], ["Tm", 0.8248, 0.4918, 0.9325], ["O", 0.7493, 0.848, 0.7686], ["O", 0.8916, 0.7064, 0.7189], ["O", 0.9097, 0.6935, 0.9086], ["O", 0.3343, 0.7572, 0.7159], ["Tm", 0.8326, 0.826, 0.933], ["O", 0.1864, 0.3491, 0.9629], ["Tm", 0.8101, 0.6564, 0.8672], ["O", 0.5526, 0.0374, 0.6584], ["Tm", 0.1601, 0.6958, 0.6855], ["O", 0.612, 0.5227, 0.703], ["O", 0.0346, 0.961, 0.7135], ["O", 0.8276, 0.6509, 0.6569], ["Tm", 0.5371, 0.6729, 0.8568], ["B", 0.4574, 0.5303, 0.7887], ["Tm", 0.9747, 0.3168, 0.6885], ["O", 0.0792, 0.2637, 0.8913], ["O", 0.2643, 0.1127, 0.7965], ["B", 0.4308, 0.9929, 0.9001], ["O", 0.1165, 0.7613, 0.8015], ["B", 0.5116, 0.5336, 0.6854], ["O", 0.4064, 0.996, 0.8014], ["Tm", 0.2205, 0.7315, 0.9284], ["O", 0.9939, 0.0079, 0.6562], ["O", 0.2463, 0.2278, 0.8619], ["Tm", 0.6934, 0.085, 0.9239], ["Tm", 0.6613, 0.1885, 0.7454], ["O", 0.6011, 0.9478, 0.7478], ["O", 0.6405, 0.678, 0.9], ["O", 0.7492, 0.4324, 0.7426], ["Tm", 0.0248, 0.3362, 0.9346], ["O", 0.6713, 0.3072, 0.6544], ["O", 0.3333, 0.6624, 0.9606], ["Tm", 0.9841, 0.5973, 0.761], ["O", 0.5593, 0.3677, 0.9209], ["O", 0.477, 0.2105, 0.8291], ["B", 0.3754, 0.793, 0.8732], ["O", 0.6496, 0.8064, 0.9612], ["O", 0.9078, 0.2066, 0.7474], ["B", 0.6834, 0.8827, 0.7462], ["O", 0.7317, 0.2282, 0.6971], ["O", 0.2153, 0.641, 0.7669], ["O", 0.5076, 0.4708, 0.9645], ["O", 0.5274, 0.4521, 0.7873], ["O", 0.3333, 0.7055, 0.6566], ["O", 0.3861, 0.7002, 0.8927], ["Tm", 0.9611, 0.4135, 0.868], ["O", 0.8082, 0.9919, 0.9051], ["O", 0.6511, 0.3387, 0.9657], ["O", 0.5869, 0.5073, 0.8486]]}, "definitions": "The barrier for holes is the channel's valence edge less the insulator's, and that for electrons is the insulator's conduction edge less the channel's. By our own rule, the glass's valence edge passes over one filled level for every 20 anions, which in oxides usually puts it 0.2 to 0.7 eV under the highest, and with nitrogen can put it further. Its conduction edge passes over up to as many empty levels that are spread over fewer than ten atoms.", "run_times": ["r²SCAN and HSE06 on the channel's crystal in our DFT code (8 atoms): 8 s on 16 vCPUs (Intel Xeon).", "melt, quench and vibrations of the glass with PET-MAD, 6 runs (100 atoms): 1,548 to 2,704 s each on 4 vCPUs (AMD EPYC).", "r²SCAN relaxation of the glass in our DFT code, 6 runs (100 atoms): 203 to 672 s each on 16 vCPUs (Intel Xeon).", "levels of the glass in our DFT code, once with HSE06 and twice with dielectric-dependent PBE0, 6 runs (100 atoms): 227 to 476 s each on 16 vCPUs (Intel Xeon).", "melt and quench of the insulator on the channel with PET-MAD, 10 runs (280 atoms): 1,419 to 1,628 s each on 16 vCPUs (AMD EPYC).", "r²SCAN relaxation of the stack in our DFT code, 10 runs (376 atoms): 311 to 548 s each on 16 vCPUs (Intel Xeon)."]}